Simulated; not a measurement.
{"step": "chd* → cyclo[CH2CHCHCHCHCH]* + H*", "abbreviations": {"chd": "1,3-cyclohexadiene, C6H8"}, "face": "Ru(0001)", "about": "Part of a network of reactions for the thermal atomic layer deposition of Ru on itself. The slab was cut from the crystal at rev-vdW-DF2's lattice (a = 2.711, c = 4.276 Å), and is 6.4 Å thick, with its lowest 50% of atoms held. In rev-vdW-DF2's tests of this slab with Cl, CO and an adatom, a finer k-mesh than the energies' moved an energy of adsorption by up to 0.01 eV (0.5%), a wider cell (where the site was the same) by 0.01 eV (0.6%), and more held layers by 0.07 eV (3.3%), where the percentages are of those energies' mean size.", "method": "Plane-wave PAW DFT in our DFT code. rev-vdW-DF2 made the structures and vibrations, from starts that learned potentials proposed, and r²SCAN+rVV10, optB88-vdW and RPBE are single points on those structures. optB88-vdW is close kin to rev-vdW-DF2, so their agreement shows little, and RPBE has no dispersion, so it binds large fragments too weakly. A star marks what is adsorbed. Each fragment is alone in its cell on a clean face, where a film that grows is crowded and rough. Energies are electronic, with no zero-point energy unless they say so. The slab is Ru64, with its lowest 32 atoms held, in a cell of 1.02 nm² by 22.5 Å, with a dipole correction. Its k-mesh is 2×2 shifted for structures and 3×3 shifted for energies, which are extrapolated from a Gaussian smearing of 0.2 eV. Each energy had a search for lower electronic states. rev-vdW-DF2's also tested for a magnet, and the other methods have spin only where it found one. Wavenumbers are with the slab held still, so by the reduced mass the stretch of a bond to one of its atoms is too low, by up to about half where that atom is much the lighter. Reactants and products are each at their lowest found, and apart, from runs that aren't among those timed here. Free molecules and solids were relaxed in rev-vdW-DF2 too, in cells and meshes of their own, and each method has one cutoff for them and the slab. Atoms count as bonded within 1.22 times the sum of their covalent radii plus 0.1 Å, and hollows of different stacking aren't told apart.", "search": "The learned potential PET-MAD began 18 scans and 40 guesses with the bonds half made, and refined the lowest, which it also tried at 24 other places. DFT tried 1 of the lowest paths, and a lower one may exist. Moves between sites and conformers are taken to be faster than the step. One calculator jumped between all these structures, which is the likely cause of any warning on its trajectory's energy.", "known_errors": ["Against 15 barriers of small molecules on Ru, Rh, Ir and NiAl, derived from measurements (three are those of functionals that match molecular beams, one of them RPBE), the mean absolute error was 0.41 eV (46% of the mean size) in rev-vdW-DF2, 0.50 (55%) in r²SCAN+rVV10, 0.35 (39%) in optB88-vdW and 0.16 (18%) in RPBE. On average rev-vdW-DF2 put the 7 from the gas 0.56 eV (77%) too low, the 5 splittings on the surface 0.29 eV (31%) too low and the 3 recombinations 0.28 eV (22%) too high. In rev-vdW-DF2, 29 differences between them of over 0.2 eV (0.87 on average) were 58% off, and 86% had the right sign. So rev-vdW-DF2 missed our pass mark (0.2 eV and 25%, with differences under 50% off and 85% right in sign). RPBE met it. Trends between faces are barely tested. No measured case had a halogen, a precursor or a large ligand, or was on Mo or a silicide.", "A random 162 steps were searched again on PET-MAD alone, about three times as hard and from another seed. In rev-vdW-DF2 its top was over 0.1 eV lower (about 14% of a typical barrier) in 24, and that much higher in 11. Only 10 of the lower ones were converged saddles that lead to the products, and those were at most 0.5 eV lower.", "As a test of the program alone, VASP made r²SCAN+rVV10 single points on the same structures for 1099 steps of smaller fragments without spin. Its barriers differed from our DFT code's by a mean 0.004 eV (0.6% of their mean size), and by at most 0.03."], "outcome": "The top is a saddle that was converged on DFT's forces, with a negative curvature along its mode. DFT relaxations from its two sides gave the structures before and after it. Those could stop at 0.05 eV/Å, so either may be a shelf and no true minimum.", "top_above_the_reactants_eV": {"rev-vdW-DF2": 0.02, "r²SCAN+rVV10": 0.02, "optB88-vdW": 0.09, "RPBE": 0.1, "range": "0.08 eV, of values near zero (0.07 eV without RPBE)"}, "top_above_the_free_molecule_eV": {"rev-vdW-DF2": -2.46, "r²SCAN+rVV10": -2.87, "optB88-vdW": -2.2, "RPBE": -0.62, "range": "2.25 eV, 110% of their mean size (0.67 eV without RPBE)", "signs": "agree"}, "reaction_energy_eV": {"rev-vdW-DF2": -0.78, "r²SCAN+rVV10": -0.83, "optB88-vdW": -0.72, "RPBE": -0.64, "range": "0.19 eV, 26% of their mean size (0.11 eV without RPBE)", "signs": "agree"}, "rates": {"about": "By transition-state theory, at kT/h over the highest in free energy of the top and the two sides, with no tunnelling, diffusion or count of equivalent paths. Where two fragments meet, a constant is per site, and is to be multiplied by both coverages. The adsorbate's atoms vibrate harmonically on a rigid slab, with imaginary modes and those under 50 cm⁻¹ raised to that, which understates the entropy of what is loosely bound.", "°C": [200, 300, 400], "forward": {"rev-vdW-DF2_zero_point_change_to_the_top_eV": -0.12, "rev-vdW-DF2_prefactor_over_the_top_at_300_°C_per_s": "6.1e+12", "log10_rate_constant_per_s": {"rev-vdW-DF2": [13.0, 13.1, 13.1], "r²SCAN+rVV10": [13.0, 13.1, 13.1], "optB88-vdW": [13.0, 13.1, 13.1], "RPBE": [12.9, 12.9, 13.0], "range": [0.1, 0.2, 0.1], "range_without_RPBE": [0.0, 0.0, 0.0]}}, "backward": {"rev-vdW-DF2_zero_point_change_to_the_top_eV": 0.01, "rev-vdW-DF2_prefactor_over_the_top_at_300_°C_per_s": "8.2e+12", "log10_rate_constant_per_s": {"rev-vdW-DF2": [3.6, 5.3, 6.5], "r²SCAN+rVV10": [3.0, 4.8, 6.1], "optB88-vdW": [4.2, 5.8, 6.9], "RPBE": [4.9, 6.3, 7.3], "range": [1.9, 1.5, 1.2], "range_without_RPBE": [1.2, 1.0, 0.8]}}, "from_the_gas": {"about": "Of an ideal gas that is trapped at every collision, and then either leaves or takes this step, on 15 sites a nm².", "collisions_per_site_and_s_at_10_Pa": [9000.0, 8200.0, 7600.0], "log10_chance_per_collision": {"rev-vdW-DF2": [0.0, 0.0, 0.0], "r²SCAN+rVV10": [0.0, 0.0, 0.0], "optB88-vdW": [0.0, 0.0, 0.0], "RPBE": [0.0, 0.0, -0.1], "range": [0.0, 0.0, 0.1], "range_without_RPBE": [0.0, 0.0, 0.0]}}}, "in_rev-vdW-DF2": {"apart": {"chd*": "C to 1 Ru (×3); C to 2 Ru; H to 1 Ru", "cyclo[CH2CHCHCHCHCH]*": "C to 1 Ru (×5)", "H*": "H to 3 Ru"}, "along_the_path": {"before": {"eV_against_the_top_on_the_structures_mesh": -0.06, "parting_C7–H8_Å": 1.16, "bonded": "C to 2 Ru; C to 1 Ru (×3); H to 1 Ru"}, "top": {"eV_against_the_top_on_the_structures_mesh": 0.0, "parting_C7–H8_Å": 1.39, "bonded": "C to 1 Ru (×5); H to 1 Ru"}, "after": {"eV_against_the_top_on_the_structures_mesh": -0.51, "parting_C7–H8_Å": 2.34, "bonded": "C to 1 Ru (×5); H to 3 Ru"}}, "at_the_top": {"bonds_to_the_slab_Å": {"C1–Ru(s)": [2.47], "C3–Ru(s)": [2.13], "C5–Ru(s)": [2.37], "C7–Ru(s)": [2.29], "H8–Ru(s)": [1.72], "C13–Ru(s)": [2.17]}, "own_bonds_Å": {"C1–C3": 1.45, "C3–C5": 1.46, "C5–C7": 1.47, "C7–H8": 1.39, "C7–C10": 1.52, "C1–C13": 1.44, "C10–C13": 1.52}, "bader_charge_e": -0.35, "bader_charges_e": {"C1": -0.14, "C3": -0.12, "C5": -0.14, "C7": -0.08, "C10": 0.06, "C13": -0.12}, "work_function_eV": {"clean": 5.3, "with_it": 4.21}, "d_band_centre_of_the_bonded_atoms_when_clean_eV": -1.46, "largest_move_of_a_slab_atom_Å": 0.12, "wavenumbers_cm-1": "575i 93 105 114 215 268 294 417 509 511 516 592 628 744 777 819 825 881 900 918 948 988 1043 1088 1111 1123 1172 1236 1269 1316 1337 1358 1370 1417 1725 2856 2873 2914 2930 2982 3015 3050", "structure_Å": "C1 0.00 0.00 2.06; H2 -0.97 0.50 2.25; C3 0.03 -1.45 2.12; H4 -0.81 -1.98 2.57; C5 1.33 -2.11 2.07; H6 1.32 -3.18 2.32; C7 2.56 -1.37 2.40; H8 3.56 -1.19 1.46; H9 3.25 -1.97 3.00; C10 2.36 0.05 2.92; H11 3.29 0.63 2.81; H12 2.14 -0.01 4.00; C13 1.21 0.77 2.23; H14 1.06 1.80 2.57; Ru(s) 1.20 0.81 0.06; Ru(s) -0.18 -1.58 0.00; Ru(s) 2.56 -1.59 0.12"}}, "notes": ["No barrier was sought between the gas and its adsorbed state."], "run_times": ["a search for a fragment's poses with the learned potential PET-MAD (78 atoms): 195 s on 16 vCPUs (AMD EPYC).", "a search for a step's saddles with the learned potential PET-MAD (78 atoms): 578 s on 16 vCPUs (AMD EPYC).", "rev-vdW-DF2 search for a saddle and its ends in our DFT code, with the learned potential PET-MAD choosing the steps (78 atoms): 330 s on 16 vCPUs (AMD EPYC).", "rev-vdW-DF2 relaxation of a slab in our DFT code (64 atoms): 29 s on 16 vCPUs (AMD EPYC).", "rev-vdW-DF2 single point on a slab in our DFT code, with a search for lower electronic states, 3 runs (64 to 78 atoms): 16 to 310 s each on 16 vCPUs (AMD EPYC).", "r²SCAN+rVV10 single point on a slab in our DFT code, with a search for lower electronic states, 2 runs (64 to 78 atoms): 130 to 147 s each on 16 vCPUs (AMD EPYC).", "optB88-vdW single point on a slab in our DFT code, with a search for lower electronic states, 2 runs (64 to 78 atoms): 32 to 41 s each on 16 vCPUs (AMD EPYC).", "RPBE single point on a slab in our DFT code, with a search for lower electronic states, 2 runs (64 to 78 atoms): 24 to 33 s each on 16 vCPUs (AMD EPYC).", "rev-vdW-DF2 force constants of an adsorbate by finite differences in our DFT code, 3 runs (78 atoms): 321 to 432 s each on 16 vCPUs (AMD EPYC)."]}